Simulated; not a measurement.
{"formula": "Sc6Ir5", "space_group": "Immm", "property": "relaxed structure and formation energy", "method": {"name": "r²SCAN", "program": "our DFT code", "known_error": "On alloys and other crystals with few anions or none in our tests, it missed measured formation enthalpies by 0.05 eV per atom and volumes by 1.5% on average. Its competing phases and elements may have used any of our builds. Put on one zero, their energies agreed within 0.13 meV per atom in nine of ten, but about one magnetic run in fifty ended in another state."}, "notes": ["A learned potential took the relaxation's first steps, and DFT finished it. No distortion of lower symmetry was looked for, except any that an order of spins or orbitals brings, so the crystal may be unstable against one.", "The values with spin–orbit coupling rest on a further run, with no atom moved. All the others leave it out. In our tests on six compounds, our DFT code and VASP differed by 0.01 eV per atom on average in the coupling's effect on the formation energy.", "The hull is built from a list of measured and predicted phases of these elements, in the same method. Most of those were relaxed by a learned potential and then loosely by DFT, which in a few left the potential's cell as it was.", "In our tests the cohesive energies of 22 transition metals missed by 0.4 eV per atom on average, and a compound carries its elements' errors in proportion.", "The states at the Fermi level are averaged over about 0.1 eV.", "A label such as Sc1 counts that element's sites, in the structure's order.", "The formation energy is relative to hcp Sc (ferromagnetic in r²SCAN, unlike the real metal; the moments lower that metal by about 40 meV per Sc atom) and fcc Ir.", "Our list of phases has no other structure of this formula, so none was compared."], "structure": {"cell": {"a": 4.557, "b": 6.297, "c": 13.679}, "sites": [["Sc", "4g", 0, 0.2569, 0], ["Sc", "8l", 0, 0.2453, 0.3352], ["Ir", "2b", 0, 0.5, 0.5], ["Ir", "4i", 0, 0, 0.1647], ["Ir", "4j", 0.5, 0, 0.3302]], "relaxed_in": "r²SCAN", "before_relaxation": {"source": "a calculated one from the Alexandria database", "space_group": "Immm", "cell": {"a": 4.594, "b": 6.295, "c": 13.772}, "sites": [["Sc", "4g", 0, 0.2568, 0], ["Sc", "8l", 0, 0.2454, 0.3356], ["Ir", "2b", 0, 0.5, 0.5], ["Ir", "4i", 0, 0, 0.1647], ["Ir", "4j", 0.5, 0, 0.3302]]}}, "values": {"formation_energy_eV_per_atom": -1.041, "energy_above_hull_meV_per_atom": 7, "cohesive_energy_eV_per_atom": 6.48, "band_gap_eV": 0.0, "states_at_fermi_level_per_eV_per_atom": 0.44, "unenhanced_sommerfeld_coefficient_mJ_per_K2_per_mol_of_atoms": 1.04, "density_g_per_cm3": 10.41, "volume_Å3_per_atom": 17.84, "magnetic_order": "none", "formation_energy_with_spin_orbit_eV_per_atom": -1.024, "band_gap_with_spin_orbit_eV": 0.0, "states_at_fermi_level_with_spin_orbit_per_eV_per_atom": 0.41, "dimensions_of_bonding": 3, "is_polar": false, "nearest_neighbours_Å": {"Sc–Ir": 2.75}, "neighbours": {"Sc1": "6 Ir (2 at 2.77, 2 at 2.78 and 2 at 2.79 Å) and 6 Sc (1 at 3.06, 4 at 3.20 and 1 at 3.24 Å)", "Sc2": "7 Ir at 2.75 to 2.80 Å and 6 Sc at 3.09 to 3.26 Å", "Ir1": "8 Sc (4 at 2.77 and 4 at 2.79 Å) and 4 Ir at 3.20 Å", "Ir2": "8 Sc (2 at 2.77, 4 at 2.79 and 2 at 2.80 Å) and 6 Ir (2 at 3.15, 2 at 3.20 and 2 at 3.21 Å)", "Ir3": "8 Sc (4 at 2.75, 2 at 2.77 and 2 at 2.78 Å) and 4 Ir (2 at 3.15 and 2 at 3.21 Å) [distorted anticuboctahedron]"}, "lowest_mixture_of_other_formulas": [{"formula": "ScIr", "space_group": "Pm-3m", "share_of_atoms": 0.805, "formation_energy_eV_per_atom": -1.122, "structure_is_from": "the Materials Project"}, {"formula": "Sc11Ir4", "space_group": "Fm-3m", "share_of_atoms": 0.195, "formation_energy_eV_per_atom": -0.746, "structure_is_from": "the Materials Project"}], "energy_above_that_mixture_meV_per_atom": 7}, "notes_on_the_results": {"notes": ["The relaxed crystal is itself among the listed phases, one from Alexandria.", "No lower state came from starting with parallel spins."]}, "run_times": {"relaxation_and_ground_state": ["The learned potential PET-MAD, first guess at the structure, which DFT may not use (11 atoms): 10 s on 4 vCPUs (Intel Xeon).", "Our DFT code, r²SCAN single point, 5 runs (11 atoms): from 15 s (200 k-points, light settings) to 46 s (480 k-points) on 4 vCPUs, summing to 2.2 min.", "Our DFT code, r²SCAN relaxation (11 atoms, 192 k-points, 8 steps): 9 s on 16 vCPUs (AMD EPYC).", "Our DFT code, r²SCAN single point with band energies (11 atoms, 240 k-points, bands at 220 k-points): 13 s on 16 vCPUs (AMD EPYC).", "Our DFT code, r²SCAN single point with density of states (11 atoms, 135 k-points, 1,080-point k-mesh for the density of states): 12 s on 16 vCPUs (Intel Xeon).", "Our DFT code, r²SCAN+SOC single point with density of states (11 atoms, 135 k-points, 1,080-point k-mesh for the density of states): 29 s on 16 vCPUs (AMD EPYC).", "Together these used 26 vCPU-minutes."]}}